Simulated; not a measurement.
{"formula": "Rb4ThMo4O16", "space_group": "C2/c", "property": "point defect", "of": {"defect": "Th on Mo's site", "site": ["Mo", "8f", 0.0509, 0.2453, 0.474]}, "method": {"name": "r²SCAN supercell at one k-point, searched from several starting structures in PBEsol, corrected for its size, and set against HSE06's band edges", "program": "VASP 6.6.1, with our DFT code for the band edges and the permittivity, and pydefect 0.10.1 for the correction"}, "notes": ["This Th has no valence electron left to give once the defect's charge is −2, so at 0 the further holes are on the host's atoms. Only the nearest neighbours are listed, so longer bonds may be left out.", "The remaining notes are on the crystal's structure and ground state.", "In a wide-gap oxide of Ti, V, Nb, Ta, Mo or W, the gap in r²SCAN is typically 0 to 15% below the measured edge of absorption, by our tests."], "caution": "Some of these results are doubtful; see the notes after them.", "structure": {"cell": {"a": 26.921, "b": 6.39, "c": 11.408, "beta": 114.05}, "sites": [["Rb", "8f", 0.1106, 0.2483, 0.2058], ["Rb", "8f", 0.2253, 0.2523, 0.6494], ["Th", "4e", 0, 0.7475, 0.25], ["Mo", "8f", 0.0509, 0.2453, 0.474], ["Mo", "8f", 0.1637, 0.2176, 0.9182], ["O", "8f", 0.0027, 0.0535, 0.381], ["O", "8f", 0.0318, 0.362, 0.5919], ["O", "8f", 0.0554, 0.4408, 0.3678], ["O", "8f", 0.0911, 0.1583, 0.8393], ["O", "8f", 0.114, 0.1328, 0.5546], ["O", "8f", 0.1806, 0.4221, 0.8389], ["O", "8f", 0.1834, 0.2852, 0.0804], ["O", "8f", 0.1976, 0.01, 0.4051]], "relaxed_in": "r²SCAN", "starting_structure": "a measured one from the Crystallography Open Database"}, "values": {"stable_charges": null, "transition_levels": null, "formation_energy_with_fermi_level_at_valence_band_top_eV": null, "formation_energy_with_fermi_level_in_mid_gap_eV": null}, "ground_state": {"method": "r²SCAN", "program": "our DFT code", "energy_above_hull_meV_per_atom": 0, "magnetic_order": "none"}, "notes_on_the_results": {"notes": ["Charges from +2 to −3 were calculated, in a supercell of 100 atoms whose images lie 12.8 Å apart. There, at one mean-value k-point, away from Γ, VASP relaxed 20 defect structures with PBEsol, and then, with r²SCAN, the best at each charge that the defect held. A relaxation stops, often at its first step in the second functional, once it is predicted to gain under 4 meV more in the first or 8 meV in the second, and that gain is counted. One that runs out of steps may have up to 50 meV left. The size correction (after Kumagai and Oba) uses a static permittivity of 7.3 to 10.3 by axis. Of two sites it is on the one that is lowest at a charge of −2, by 3.22 eV in PBEsol. Its other charges were started only there, and on another site its levels may differ.", "The band edges are HSE06's, by our DFT code, 5.1 eV apart. Aligned by the mean electrostatic potential, HSE06's valence-band top lies 0.71 eV below r²SCAN's, and its conduction-band bottom 0.37 eV above r²SCAN's, whose gap is 4.06 eV with the supercell's settings. These values leave out spin–orbit coupling, which hardly changes the ground state's gap. Unless it is said below, a deep level stays put while those edges move, so its depth changes by that edge's shift.", "The defect's levels aren't settled, since at a charge of +2 a run didn't finish or didn't settle.", "The study goes on without counting those runs of the defect, so none of the numbers below is settled. As the Fermi level rises through the gap, the defect's charge goes from +1 to 0, then −1, then −2, then −3. (+1/0) lies 1.62 eV above the valence-band top and 3.53 eV below the conduction-band bottom. (0/−1) isn't settled: it comes out 2.23 eV above the valence-band top and 2.91 eV below the conduction-band bottom, but would move towards the trapped hole's level by as much as that one is too deep. The crossing (0/−2) doesn't depend on that, and lies 2.58 eV above the valence-band top. (−1/−2) lies 2.93 eV above the valence-band top and 2.22 eV below the conduction-band bottom: its hole traps itself on a pair of O that were 2.68 Å apart. That comes from the closed shell's own orbital, counted from the band edge, which avoids the self-interaction that spreads such a carrier. This level moves with that edge, so HSE06's shift is no part of its depth. (−2/−3) lies 5.10 eV above the valence-band top and 0.04 eV below the conduction-band bottom.", "At a charge of −2, it has 5 O at 2.13 to 2.54 Å, where Mo had 4 O at 1.73 to 1.79 Å, and lies 0.4 Å off the site, and 2 O atoms have moved 0.9 Å off their sites. At a charge of −3, with one unpaired electron and 79% of the atoms' spin on one Mo, it has 6 O at 2.14 to 2.56 Å, where Mo had 4 O at 1.73 to 1.79 Å, and lies 0.5 Å off the site, and 2 O atoms have moved 0.9 Å off their sites. At a charge of 0, it has 5 O at 2.12 to 2.51 Å, where Mo had 4 O at 1.73 to 1.79 Å, and lies 0.4 Å off the site, and one O atom has moved 1.3 Å off its site, and two O have formed a bond of 1.50 Å. At a charge of +1, with one unpaired electron and 94% of the atoms' spin on two O, it has 5 O at 2.06 to 2.48 Å, where Mo had 4 O at 1.73 to 1.79 Å, and lies 0.6 Å off the site, and 3 O atoms have moved 1.0 to 1.3 Å off their sites, and two O have formed a bond of 1.34 Å. At a charge of −1 the defect has the trapped hole. It is shared by two O, which close from 2.68 to 2.23 Å and hold 55% and 27% of its orbital. Farther out, one O at 2.70 Å moves most, by 0.49 Å.", "Formation energy, not settled: 4.28 eV with the Fermi level in mid-gap (3.00 eV at the valence-band top and −0.56 eV at the conduction-band bottom), under the conditions of growth that favour the defect most, with chemical potentials, counted from the elements at 0 K, of −10.38 eV for Th and −5.53 eV for Mo, in equilibrium with O₂ gas at 1000 K and 1 bar, solid Rb₈ThMo₆O₂₄ from the Materials Project and solid ThO₂ from the Materials Project. Under the conditions that favour it least, it costs 1.83 eV more. Where the energy is below zero, the defect would form until it had moved the Fermi level.", "At a charge of −1 the defect can capture an electron from the conduction-band bottom, which frees 2.22 eV. Its luminescence isn't settled, since its levels aren't, so these numbers are only for information. The atoms then move, by 5.2 amu^½ Å in mass-weighted distance, and give 1.61 eV to phonons, so the emission peaks at 0.61 eV. Of that relaxation, 0.32 eV is the correction for the cell's size, mostly for the ions' polarisation beyond it. The motion and its forces are only those within the cell. By the forces that set off that motion, the phonons' mean energy is 58 meV, and so the Huang–Rhys factor is 28. That makes the band 0.72 eV wide at half its height in the cold, and 0.80 eV at 300 K. The two states' parabolas cross 0.06 eV up, which is the classical barrier to capture without light. Any error in HSE06's gap passes into these energies.", "At a charge of +2 at least one starting structure didn't settle, or rearranged the whole cell, and is left out. Where Th has a partly filled d or f shell, its levels are less sure, since r²SCAN misplaces such a shell. That near the conduction-band bottom, and at so high a charge, (−2/−3) may not lie in the gap at all, given the error of the correction for the cell's size.", "These further numbers aren't settled. A state at a charge of +2 isn't counted, since this method can't put a further, loosely held hole on the same footing as the trapped first one. If it is counted, then by r²SCAN's own states, at +2, +1, 0, −1, −2 and −3, without the trapped one, (+2/+1) lies 0.79 eV above the valence-band top."], "on_the_method": {"known_error": "This sort of defect wasn't checked systematically, but donors' levels deeper than 0.1 eV were 0.4 eV from measured ones on average, and anion vacancies' 0.6 eV; formation energies were 0.5 eV off for Schottky and Frenkel pairs, nearly all in halides, and a like calculation of neutral oxygen vacancies was 0.8 eV off."}}, "run_times": {"this_property": ["Our DFT code, r²SCAN single point (50 atoms, 15 k-points): 12 s on 16 vCPUs (AMD EPYC).", "Our DFT code, HSE06 single point with band energies (50 atoms, 9 k-points, bands at 4 k-points): 6.1 min on 32 vCPUs (AMD EPYC).", "Our DFT code, r²SCAN single point with band energies (50 atoms, 36 k-points, bands at 4 k-points): 22 s on 16 vCPUs (AMD EPYC).", "Our DFT code, r²SCAN DFPT Γ-point phonons, permittivity and Born charges with their ground state (50 atoms, 15 k-points, further k-points of its own for the field's response): 4.4 min on 16 vCPUs (AMD EPYC).", "pydefect, finite-size charge corrections, 30 runs: 2 to 4 s each on 4 vCPUs, summing to 93 s.", "Its runs, timed or not, include those on the perfect crystal, and any on an element, but not those behind its hull of competing phases."]}}